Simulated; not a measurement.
{"formula": "KOs2O6", "space_group": "Fd-3m", "property": "sound speeds, the Debye temperature, and rough estimates of the thermal conductivity", "method": {"name": "Christoffel's equation for sound, starting from the crystal as relaxed in r²SCAN+D4", "program": "dft", "run_in": "r²SCAN+D4", "by_quantity": ["Debye temperature, longitudinal speed of sound, transverse speed of sound: r²SCAN+D4, from the elastic constants"], "in_general": "The elastic constants, from strained cells in the ground state's own method, give the speeds and the Debye temperature. Cahill's model gives the conductivity of a glass, and Slack's formula a rough one for the crystal, with no scattering calculated and the anharmonicity guessed from Poisson's ratio. In our test on 51 measured crystals, with r²SCAN's elastic constants, Slack's was typically off by a factor of 2.6, either way. The ground state's own program gives the stresses. Our own scripts fit the elastic constants to them, and apply the published formulas.", "caveats": ["The ground state's runs didn't search the filling of the open d or f shell, so a state of lower energy, perhaps with a gap, may have been missed."]}, "caution": "Some of these results are doubtful; see the notes after them.", "values": {"longitudinal_sound_speed_of_a_polycrystal_in_km/s": 5.92, "shear_sound_speed_of_a_polycrystal_in_km/s": 3.48, "Debye_mean_of_the_sound_speeds_in_km/s": 3.85, "highest_sound_speed_in_any_direction_in_km/s": 6.12, "lowest_sound_speed_in_any_direction_in_km/s": 3.15, "acoustic_impedance_of_a_polycrystal_in_MRayl": 39.7, "Debye_temperature_from_the_elastic_constants_in_K": 473, "least_lattice_thermal_conductivity_at_300_K_by_Cahill's_model_in_W/(m_K)": 1.06, "lattice_thermal_conductivity_at_300_K_by_Slack's_formula_in_W/(m_K)": null}, "structure": {"origin_choice": 2, "cell": {"a": 10.072}, "sites": [["K", "8a", 0.125, 0.125, 0.125], ["Os", "16d", 0.5, 0.5, 0.5], ["O", "48f", 0.4327, 0.125, 0.125]], "relaxed_in": "r²SCAN+D4", "starting_structure": "a measured one from the Crystallography Open Database"}, "notes_on_the_results": {"notes": ["Sound, from the elastic constants by the DFT code's r²SCAN+D4: in a polycrystal 5.92 km/s lengthwise and 3.48 in shear, from a bulk modulus of 127 GPa, a shear modulus of 81.0 GPa and a density of 6.70 g/cm³. Its acoustic impedance is 39.7 MRayl.", "The three waves' speeds in km/s are 5.67, 3.72 and 3.72 along a. Over all directions they range from 3.15 to 6.12.", "Debye temperature: 473 K, from a mean speed of 3.85 km/s, which is over the single crystal's directions and weights the slowest waves most.", "Cahill's model gives 1.06 W/(m K) at 300 K for the conductivity that its lattice would have as a glass, which is roughly the least that it could have.", "In r²SCAN+D4 it is a metal, whose electrons carry and scatter heat, so Slack's estimate is left out.", "A strain moves atoms by up to 0.29 Å, so a constant may depend on the strain's size.", "A scan of these strained cells with the program dftd4 found no sharp step in D4."]}, "run_times": {"this_calculation": ["r²SCAN+D4 relaxation in a fixed cell for the elastic constants, 2 runs (36 atoms, 700 k-points, spin-polarised, 19 steps): 85 min to 3.8 h each on 32 vCPUs.", "r²SCAN+D4 relaxation in a fixed cell for the elastic constants, 9 runs (36 atoms, 700 k-points, spin-polarised): from 12 min (5 steps) to 6.2 h (16 steps) on 16 vCPUs, summing to 15 h.", "r²SCAN+D4 single point for the elastic constants (36 atoms, 700 k-points, spin-polarised): 9.8 min on 16 vCPUs (Intel Xeon).", "dftd4, D4 dispersion coefficients under strain (36 atoms): 2 s on 4 vCPUs (AMD EPYC).", "Together these used 410 vCPU-hours."]}}